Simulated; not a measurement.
{"series": "A molecule breaks one of a surface atom's bonds (the etchant: H₂O; the surface: Ge(100)-(2×1), with one H on each dimer atom; the site: 1; the bond: to *Ge (a back bond); the atom's end groups: (OH)₂; the atom's bonds to the solid: 2; the earlier steps: 1 × H₂O)", "what_changes": "the proton's relay", "about": "These values are gathered from the members' own records, and the series may have further members that aren't given here. A pair of members is compared in the methods that have both. The methods disagree on it if two put it in opposite orders, each by more than any stated margin, and it's otherwise too close to tell if one is within that margin. Signs are counted likewise. A percentage is null where the mean size is within the margin. Agreement between methods doesn't show that they're right.", "quantities": [{"quantity": "the barrier from the lowest earlier minimum on the surface to the saddle, in eV"}, {"quantity": "the largest rise on the whole way from the reactants to the products, any desorption included, in eV"}, {"quantity": "the saddle's energy from the gas, in eV"}, {"quantity": "the adsorption energy, in eV", "methods_and_checks": ["Plane-wave PAW DFT on slabs in VASP 6.6.1, with no zero-point terms. A learned potential proposed the structures, r²SCAN+rVV10 converged them, and any other method is a single point on those. Where 17 saddles from the same search were set against experiments, mostly for small molecules on silicon and metals, r²SCAN+rVV10's energy from the gas was off by 0.38 eV on average (70% of their mean size), and too low in 16. Against seven measured activation energies of eliminations from silanes, halodisilanes and germanes in the gas, r²SCAN+rVV10 with zero-point terms was off by 0.18 eV on average (8%), and missed our mark on the changes between like reactions (0.28 eV off, or about 100% of their mean size). On those molecules ωB97M-V (7%) and CCSD(T) (5%) met our marks. The highest step of one atom's removal didn't predict the measured activation energies of eight whole etches of Si and SiO₂, and missed our mark. Three of those, all by halogens or their atoms, had a stage for which no path to a stable product was found, and the other five were off by 0.8 eV on average (about 80%). These checks, and any counts of repeated searches, are from calculations in our DFT code, another code. The quickest 26 of 28 steps that were searched afresh in both codes had the same sort of outcome, though in one a search found only a part of the path. Their r²SCAN+rVV10 barriers and other energies differed by a mean 0.018 eV (under 2%), and by at most 0.05 eV but for two reaction energies (0.13 and 0.28 eV), whose searches probably found different products. The other 2 weren't compared. RPBE has no dispersion term, so can put a state that dispersion binds, as it does a large adsorbed molecule, far too high. The methods' agreement is therefore also counted without it. A value “on a cluster” is a hybrid's on the slab, corrected to the named method on a cluster that is cut from it, and so isn't independent of that hybrid's."], "members": [{"member": "H₂O", "r²SCAN+rVV10": -1.09, "HSE06-D3(BJ)": -1.02, "rev-vdW-DF2": -1.01, "RPBE": -0.4, "ωB97M-V on a cluster": -0.99}, {"member": "NH₃", "note": "Its own record lists a doubt. Its path starts with one bond already parted, for which no saddle was located.", "r²SCAN+rVV10": -1.04, "HSE06-D3(BJ)": -1.01, "rev-vdW-DF2": -0.98, "RPBE": -0.4, "ωB97M-V on a cluster": -0.95}, {"member": "none", "r²SCAN+rVV10": -0.51, "HSE06-D3(BJ)": -0.48, "rev-vdW-DF2": -0.48, "RPBE": -0.22, "ωB97M-V on a cluster": -0.46}], "agreement": {"margin": 0.03, "all methods but RPBE and ωB97M-V on a cluster": {"on_each_member's_sign": {"agree": 3, "disagree": 0}, "on_each_pair's_order": {"agree": 2, "disagree": 0, "too_close_to_tell": 1}}, "all methods": {"on_each_member's_sign": {"agree": 3, "disagree": 0}, "on_each_pair's_order": {"agree": 2, "disagree": 0, "too_close_to_tell": 1}}, "HSE06-D3(BJ) against r²SCAN+rVV10": {"on_each_member's_sign": {"agree": 3, "disagree": 0}, "on_each_pair's_order": {"agree": 2, "disagree": 0, "too_close_to_tell": 1}, "mean_difference": 0.0433, "mean_absolute_difference_as_percent_of_the_mean_size": 4.9, "mean_absolute_difference_in_changes_between_members_as_percent_of_their_mean_size": 6.9}, "rev-vdW-DF2 against r²SCAN+rVV10": {"on_each_member's_sign": {"agree": 3, "disagree": 0}, "on_each_pair's_order": {"agree": 2, "disagree": 0, "too_close_to_tell": 1}, "mean_difference": 0.0567, "mean_absolute_difference_as_percent_of_the_mean_size": 6.4, "mean_absolute_difference_in_changes_between_members_as_percent_of_their_mean_size": 8.6}, "RPBE against r²SCAN+rVV10": {"on_each_member's_sign": {"agree": 3, "disagree": 0}, "on_each_pair's_order": {"agree": 2, "disagree": 0, "too_close_to_tell": 1}, "mean_difference": 0.54, "mean_absolute_difference_as_percent_of_the_mean_size": 61.4, "mean_absolute_difference_in_changes_between_members_as_percent_of_their_mean_size": 69.0}, "ωB97M-V on a cluster against r²SCAN+rVV10": {"on_each_member's_sign": {"agree": 3, "disagree": 0}, "on_each_pair's_order": {"agree": 3, "disagree": 0}, "mean_difference": 0.08, "mean_absolute_difference_as_percent_of_the_mean_size": 9.1, "mean_absolute_difference_in_changes_between_members_as_percent_of_their_mean_size": 8.6}}}, {"quantity": "the reaction energy, in eV", "methods_and_checks": ["Plane-wave PAW DFT on slabs in VASP 6.6.1, with no zero-point terms. A learned potential proposed the structures, r²SCAN+rVV10 converged them, and any other method is a single point on those. Where 17 saddles from the same search were set against experiments, mostly for small molecules on silicon and metals, r²SCAN+rVV10's energy from the gas was off by 0.38 eV on average (70% of their mean size), and too low in 16. Against seven measured activation energies of eliminations from silanes, halodisilanes and germanes in the gas, r²SCAN+rVV10 with zero-point terms was off by 0.18 eV on average (8%), and missed our mark on the changes between like reactions (0.28 eV off, or about 100% of their mean size). On those molecules ωB97M-V (7%) and CCSD(T) (5%) met our marks. The highest step of one atom's removal didn't predict the measured activation energies of eight whole etches of Si and SiO₂, and missed our mark. Three of those, all by halogens or their atoms, had a stage for which no path to a stable product was found, and the other five were off by 0.8 eV on average (about 80%). These checks, and any counts of repeated searches, are from calculations in our DFT code, another code. The quickest 26 of 28 steps that were searched afresh in both codes had the same sort of outcome, though in one a search found only a part of the path. Their r²SCAN+rVV10 barriers and other energies differed by a mean 0.018 eV (under 2%), and by at most 0.05 eV but for two reaction energies (0.13 and 0.28 eV), whose searches probably found different products. The other 2 weren't compared. RPBE has no dispersion term, so can put a state that dispersion binds, as it does a large adsorbed molecule, far too high. The methods' agreement is therefore also counted without it. A value “on a cluster” is a hybrid's on the slab, corrected to the named method on a cluster that is cut from it, and so isn't independent of that hybrid's. A relay comes back unchanged, so it can't change this energy. Any differences here only show which forms of the surface and the product each case's search found."], "members": [{"member": "H₂O", "r²SCAN+rVV10": 0.17, "HSE06-D3(BJ)": 0.3, "rev-vdW-DF2": 0.29, "RPBE": 0.66, "ωB97M-V on a cluster": 0.15}, {"member": "NH₃", "note": "Its own record lists a doubt.", "r²SCAN+rVV10": 0.22, "HSE06-D3(BJ)": 0.37, "rev-vdW-DF2": 0.35, "RPBE": 0.72, "ωB97M-V on a cluster": 0.22}, {"member": "none", "r²SCAN+rVV10": 0.17, "HSE06-D3(BJ)": 0.31, "rev-vdW-DF2": 0.29, "RPBE": 0.68, "ωB97M-V on a cluster": 0.16}], "agreement": {"margin": 0.03, "all methods but RPBE and ωB97M-V on a cluster": {"on_each_member's_sign": {"agree": 3, "disagree": 0}, "on_each_pair's_order": {"agree": 2, "disagree": 0, "too_close_to_tell": 1}}, "all methods": {"on_each_member's_sign": {"agree": 3, "disagree": 0}, "on_each_pair's_order": {"agree": 2, "disagree": 0, "too_close_to_tell": 1}}, "HSE06-D3(BJ) against r²SCAN+rVV10": {"on_each_member's_sign": {"agree": 3, "disagree": 0}, "on_each_pair's_order": {"agree": 2, "disagree": 0, "too_close_to_tell": 1}, "mean_difference": 0.14, "mean_absolute_difference_as_percent_of_the_mean_size": 75.0, "mean_absolute_difference_in_changes_between_members_as_percent_of_their_mean_size": 40.0}, "rev-vdW-DF2 against r²SCAN+rVV10": {"on_each_member's_sign": {"agree": 3, "disagree": 0}, "on_each_pair's_order": {"agree": 2, "disagree": 0, "too_close_to_tell": 1}, "mean_difference": 0.123, "mean_absolute_difference_as_percent_of_the_mean_size": 66.1, "mean_absolute_difference_in_changes_between_members_as_percent_of_their_mean_size": 20.0}, "RPBE against r²SCAN+rVV10": {"on_each_member's_sign": {"agree": 3, "disagree": 0}, "on_each_pair's_order": {"agree": 2, "disagree": 0, "too_close_to_tell": 1}, "mean_difference": 0.5, "mean_absolute_difference_as_percent_of_the_mean_size": 267.9, "mean_absolute_difference_in_changes_between_members_as_percent_of_their_mean_size": 40.0}, "ωB97M-V on a cluster against r²SCAN+rVV10": {"on_each_member's_sign": {"agree": 3, "disagree": 0}, "on_each_pair's_order": {"agree": 2, "disagree": 0, "too_close_to_tell": 1}, "mean_difference": -0.01, "mean_absolute_difference_as_percent_of_the_mean_size": 5.4, "mean_absolute_difference_in_changes_between_members_as_percent_of_their_mean_size": 40.0}}}]}